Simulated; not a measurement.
{"formula": "CaHf(PO4)2", "space_group": "C2/m", "property": "infrared spectrum", "method": {"name": "r²SCAN, from the harmonic vibrations at Γ and the Born charges", "program": "dft", "known_error": "In our tests of r²SCAN on 200 measured infrared and Raman lines of 41 crystals, half of the frequencies were within 1.6% and nine in ten within 7%, soft ones worst, but no intensity was compared with a measurement."}, "notes": ["By symmetry, the optical modes are 9Ag + 6Bg, seen in Raman spectra alone; and 7Au + 11Bu, seen in infrared spectra alone.", "Only a few kinds of bond are examined in naming a mode's motion, so it may also stretch others.", "The lines are at their harmonic, transverse frequencies. Stability away from Γ wasn't calculated. Intensities are areas, averaged over directions and for a mole of the formula as it's written. A relative one has the largest as 100, and is null where symmetry forbids the line. Brackets give the direction of the field that is absorbed. Only the main shares of the kinetic energy are given.", "The values leave out spin–orbit coupling.", "The remaining notes are on the crystal's structure and ground state.", "The gap in r²SCAN is typically 20 to 30% too narrow, by our tests."], "caution": "Some of these results are doubtful; see the notes after them.", "structure": {"cell": {"a": 8.19, "b": 5.335, "c": 7.172, "beta": 89.69}, "sites": [["Ca", "2a", 0, 0, 0], ["Hf", "2c", 0, 0, 0.5], ["P", "4i", 0.3575, 0, 0.2641], ["O", "4i", 0.2396, 0, 0.4313], ["O", "4i", 0.2763, 0, 0.0777], ["O", "8j", 0.033, 0.2621, 0.7147]], "relaxed_in": "r²SCAN", "starting_structure": "a calculated one, made by putting other elements into a structure from the Materials Project or the Crystallography Open Database and relaxing it with the learned potential PET-OMat"}, "values": {"infrared_active_lines": 18, "strongest_line_cm-1": 921, "its_intensity_km_per_mol": 2803, "total_intensity_km_per_mol": 10634, "highest_polar_longitudinal_frequency_cm-1": 1232, "lines": [{"frequency_cm-1": 39, "symmetry": "Au (∥ b)", "relative_intensity": 4, "raman_active": false, "kinetic_energy": "Ca 52%, O 45%"}, {"frequency_cm-1": 115, "symmetry": "Au (∥ b)", "relative_intensity": 2, "raman_active": false, "kinetic_energy": "O 51%, Hf 29%, Ca 18%"}, {"frequency_cm-1": 130, "symmetry": "Bu (⊥ b)", "relative_intensity": 2, "raman_active": false, "kinetic_energy": "O 48%, Ca 27%, Hf 22%"}, {"frequency_cm-1": 143, "symmetry": "Ag", "relative_intensity": null, "raman_active": true, "kinetic_energy": "O 77%, P 23%", "motion": "shifts PO₄ groups"}, {"frequency_cm-1": 160, "symmetry": "Bu (⊥ b)", "relative_intensity": 5, "raman_active": false, "kinetic_energy": "Ca 43%, Hf 24%, O 22%"}, {"frequency_cm-1": 161, "symmetry": "Bg", "relative_intensity": null, "raman_active": true, "kinetic_energy": "O 100%", "motion": "turns PO₄ groups"}, {"frequency_cm-1": 193, "symmetry": "Au (∥ b)", "relative_intensity": 3, "raman_active": false, "kinetic_energy": "O 81%, Ca 17%", "motion": "turns PO₄ groups"}, {"frequency_cm-1": 210, "symmetry": "Bg", "relative_intensity": null, "raman_active": true, "kinetic_energy": "O 76%, P 24%", "motion": "shifts PO₄ groups"}, {"frequency_cm-1": 227, "symmetry": "Ag", "relative_intensity": null, "raman_active": true, "kinetic_energy": "O 71%, P 29%", "motion": "shifts PO₄ groups"}, {"frequency_cm-1": 233, "symmetry": "Bu (⊥ b)", "relative_intensity": 18, "raman_active": false, "kinetic_energy": "Ca 44%, Hf 28%, O 25%"}, {"frequency_cm-1": 241, "symmetry": "Au (∥ b)", "relative_intensity": 19, "raman_active": false, "kinetic_energy": "O 72%, Hf 22%"}, {"frequency_cm-1": 261, "symmetry": "Bu (⊥ b)", "relative_intensity": 18, "raman_active": false, "kinetic_energy": "Ca 60%, O 34%"}, {"frequency_cm-1": 298, "symmetry": "Bg", "relative_intensity": null, "raman_active": true, "kinetic_energy": "O 97%", "motion": "turns PO₄ groups"}, {"frequency_cm-1": 329, "symmetry": "Bu (⊥ b)", "relative_intensity": 11, "raman_active": false, "kinetic_energy": "O 54%, Hf 34%"}, {"frequency_cm-1": 368, "symmetry": "Ag", "relative_intensity": null, "raman_active": true, "kinetic_energy": "O 82%, P 18%"}, {"frequency_cm-1": 414, "symmetry": "Bu (⊥ b)", "relative_intensity": 6, "raman_active": false, "kinetic_energy": "O 99%", "motion": "bends PO₄ groups"}, {"frequency_cm-1": 426, "symmetry": "Ag", "relative_intensity": null, "raman_active": true, "kinetic_energy": "O 100%", "motion": "bends PO₄ groups"}, {"frequency_cm-1": 436, "symmetry": "Au (∥ b)", "relative_intensity": 8, "raman_active": false, "kinetic_energy": "O 97%", "motion": "bends PO₄ groups"}, {"frequency_cm-1": 473, "symmetry": "Bg", "relative_intensity": null, "raman_active": true, "kinetic_energy": "O 100%", "motion": "bends PO₄ groups"}, {"frequency_cm-1": 526, "symmetry": "Bu (⊥ b)", "relative_intensity": 11, "raman_active": false, "kinetic_energy": "O 67%, P 32%", "motion": "bends PO₄ groups"}, {"frequency_cm-1": 545, "symmetry": "Ag", "relative_intensity": null, "raman_active": true, "kinetic_energy": "O 69%, P 31%", "motion": "bends PO₄ groups"}, {"frequency_cm-1": 564, "symmetry": "Au (∥ b)", "relative_intensity": 2, "raman_active": false, "kinetic_energy": "O 63%, P 35%", "motion": "bends PO₄ groups"}, {"frequency_cm-1": 569, "symmetry": "Bg", "relative_intensity": null, "raman_active": true, "kinetic_energy": "O 64%, P 36%", "motion": "bends PO₄ groups"}, {"frequency_cm-1": 629, "symmetry": "Bu (⊥ b)", "relative_intensity": 12, "raman_active": false, "kinetic_energy": "O 69%, P 29%", "motion": "bends PO₄ groups"}, {"frequency_cm-1": 660, "symmetry": "Ag", "relative_intensity": null, "raman_active": true, "kinetic_energy": "O 79%, P 21%", "motion": "bends PO₄ groups"}, {"frequency_cm-1": 921, "symmetry": "Au (∥ b)", "relative_intensity": 100, "raman_active": false, "kinetic_energy": "O 59%, P 41%", "motion": "stretches P–O antisymmetrically"}, {"frequency_cm-1": 943, "symmetry": "Bg", "relative_intensity": null, "raman_active": true, "kinetic_energy": "O 64%, P 36%", "motion": "stretches P–O antisymmetrically"}, {"frequency_cm-1": 944, "symmetry": "Bu (⊥ b)", "relative_intensity": 50, "raman_active": false, "kinetic_energy": "O 75%, P 24%", "motion": "stretches P–O"}, {"frequency_cm-1": 972, "symmetry": "Ag", "relative_intensity": null, "raman_active": true, "kinetic_energy": "O 77%, P 23%", "motion": "stretches P–O"}, {"frequency_cm-1": 1016, "symmetry": "Bu (⊥ b)", "relative_intensity": 55, "raman_active": false, "kinetic_energy": "O 84%, P 15%", "motion": "stretches P–O"}, {"frequency_cm-1": 1049, "symmetry": "Ag", "relative_intensity": null, "raman_active": true, "kinetic_energy": "O 88%", "motion": "stretches P–O"}, {"frequency_cm-1": 1146, "symmetry": "Bu (⊥ b)", "relative_intensity": 54, "raman_active": false, "kinetic_energy": "O 60%, P 40%", "motion": "stretches P–O antisymmetrically"}, {"frequency_cm-1": 1221, "symmetry": "Ag", "relative_intensity": null, "raman_active": true, "kinetic_energy": "O 57%, P 43%", "motion": "stretches P–O antisymmetrically"}]}, "ground_state": {"method": "r²SCAN", "program": "dft", "energy_above_hull_meV_per_atom": 35, "magnetic_order": "none"}, "notes_on_the_results": {"notes": ["The Born charges, as means over directions and each element's atoms, are 2.54 for Ca, 5.12 for Hf, 3.87 for P and −1.93 for O. A line's dipole needn't follow from the mean Born charges, since their principal values run from −3.68 to −1.08 for O.", "The polar mode at 39 cm⁻¹ is so soft that a small error in the forces would move it far.", "The remaining notes are on the crystal's structure and ground state.", "The crystal lies 35 meV per atom above another structure of this formula, one built by analogy with a form of CaZrP₂O₈, in space group Pnma."]}, "run_times": {"this_property": ["r²SCAN DFPT Γ-point phonons, permittivity and Born charges with their ground state (12 atoms, 60 k-points, further k-points of its own for the field's response): 17 s on 16 vCPUs (AMD EPYC)."]}}